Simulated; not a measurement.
{"formula": "In10SnS14", "space_group": "Pm", "property": "orbital make-up of the electronic states", "method": {"name": "r²SCAN, with Löwdin's projections of the states", "program": "our DFT code", "known_error": "In our tests on 61 crystals, our DFT code and VASP agreed within 0.05 eV on a centre and 1 point on a share nine times in ten, but another choice of orbitals often changes a share by 10 to 60% of itself, and typically moves a centre by 0.1 eV, or by 0.3 for an early metal's d and 0.7 for a metal's p."}, "notes": ["Our DFT code projects the states on free atoms' orbitals, made orthogonal by Löwdin's method, and our own script averages over energy, so counts and shares are approximate.", "A shell's centre is the mean energy of the middle 80% of its filled states, over all its element's atoms, and its marks are the means around their 10% and 90% points. Its count includes its share of the bonds, so a formally empty shell has one too.", "Energies are from the valence-band top, and states are counted down to −17 eV. A shell may have gaps between its marks, so its centre is a mean and needn't be a level. Weight in a distant band can pull a mark far out, and the centre too.", "The shares of the highest filled and the lowest empty state are means over any states that are degenerate with them. Those within 0.3 eV can differ, since a flatter band nearby can outweigh that state.", "The rest of the states lies in shells that aren't named, such as most elements' outer s, or in no orbital, as between the atoms.", "These states are calculated without spin–orbit coupling, which would split In 5p and Sn 5p.", "The remaining notes are on the crystal's structure and ground state.", "The gap in r²SCAN is typically 20 to 30% too narrow, by our tests."], "values": {"filled_shells": {"In 5s": {"electrons_per_atom": 1.0, "centre_eV": -5.73, "lower_mark_eV": -11.5, "upper_mark_eV": -2.5}, "In 5p": {"electrons_per_atom": 1.5, "centre_eV": null, "lower_mark_eV": null, "upper_mark_eV": -1.5}, "Sn 5s": {"electrons_per_atom": 1.8, "centre_eV": -5.33, "lower_mark_eV": -8.4, "upper_mark_eV": -0.6}, "Sn 5p": {"electrons_per_atom": 1.6, "centre_eV": null, "lower_mark_eV": null, "upper_mark_eV": -1.1}, "S 3p": {"electrons_per_atom": 4.6, "centre_eV": -2.59, "lower_mark_eV": -5.4, "upper_mark_eV": -0.9}}, "shares_within_0.3_eV_of_the_valence_band_top_percent": {"S 3p": 69, "In 5p": 12, "In 5s": 7, "Sn 5s": 7, "Sn 5p": 2, "the rest": 3}, "shares_within_0.3_eV_of_the_conduction_band_bottom_percent": {"In 5s": 42, "S 3p": 32, "In 5p": 11, "Sn 5p": 6, "the rest": 9}, "shares_of_the_highest_filled_state_percent": {"S 3p": 71, "In 5p": 8, "Sn 5s": 8, "In 5s": 7, "Sn 5p": 2, "the rest": 3}, "shares_of_the_lowest_empty_state_percent": {"In 5s": 42, "S 3p": 31, "In 5p": 11, "Sn 5p": 7, "the rest": 9}}, "structure": {"cell": {"a": 9.095, "b": 3.908, "c": 17.083, "beta": 101}, "sites": [["In", "1a", 0, 0, 0], ["In", "1a", 0.0162, 0, 0.5114], ["In", "1a", 0.2227, 0, 0.4116], ["In", "1a", 0.3954, 0, 0.661], ["In", "1a", 0.6939, 0, 0.1315], ["In", "1b", 0.0548, 0.5, 0.2067], ["In", "1b", 0.1135, 0.5, 0.7493], ["In", "1b", 0.3665, 0.5, 0.0617], ["In", "1b", 0.6728, 0.5, 0.5584], ["In", "1b", 0.8412, 0.5, 0.8019], ["Sn", "1a", 0.6596, 0, 0.3346], ["S", "1a", 0.1842, 0, 0.1377], ["S", "1a", 0.2899, 0, 0.7882], ["S", "1a", 0.4718, 0, 0.5166], ["S", "1a", 0.4939, 0, 0.0084], ["S", "1a", 0.7772, 0, 0.8828], ["S", "1a", 0.854, 0, 0.6125], ["S", "1a", 0.9001, 0, 0.2625], ["S", "1b", 0.1398, 0.5, 0.9515], ["S", "1b", 0.1864, 0.5, 0.6076], ["S", "1b", 0.2741, 0.5, 0.3286], ["S", "1b", 0.5573, 0.5, 0.195], ["S", "1b", 0.5877, 0.5, 0.6968], ["S", "1b", 0.8011, 0.5, 0.4325], ["S", "1b", 0.8535, 0.5, 0.0771]], "relaxed_in": "r²SCAN", "starting_structure": "a calculated one from the Alexandria database"}, "ground_state": {"method": "r²SCAN", "program": "our DFT code", "energy_above_hull_meV_per_atom": 25, "magnetic_order": "none"}, "notes_on_the_results": {"notes": ["Part of In 5p lies far down, among the s bands, which pull its lower mark down to −13.0 eV, and can pull its centre too, which comes out at −5.62 eV, so neither is given as a value.", "Part of Sn 5p lies far down, among the s bands, which pull its lower mark down to −12.2 eV, and can pull its centre too, which comes out at −3.99 eV, so neither is given as a value."]}, "run_times": {"this_property": ["Our DFT code, r²SCAN single point with density of states (25 atoms, 63 k-points, 392-point k-mesh for the density of states): 3.1 min on 16 vCPUs (AMD EPYC)."]}}